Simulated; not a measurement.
{"fragment": "CH3C(O)CHCHCHC", "formula": "C6H6O", "face": "Rh(211)", "about": "Part of a network of reactions for the thermal atomic layer deposition of Rh on itself. The slab was cut from the crystal at rev-vdW-DF2's lattice (a = 3.811 Å), and is 8.4 Å thick, with its lowest 50% of atoms held. It has (111) terraces three atoms wide, between (100) steps. In rev-vdW-DF2's tests of this slab with Cl, CO and an adatom, a finer k-mesh than the energies' moved an energy of adsorption by up to 0.02 eV (1.3%), a wider cell (where the site was the same) by 0.006 eV (0.4%), and more held layers by 0.03 eV (1.7%), where the percentages are of those energies' mean size. The clean slab has no moment in rev-vdW-DF2, but r²SCAN+rVV10 has a magnetic state that is 2 meV an atom lower, which isn't used.", "method": "Plane-wave PAW DFT. rev-vdW-DF2 made the structures and vibrations, from starts that learned potentials proposed, and r²SCAN+rVV10, optB88-vdW and RPBE are single points on those structures. optB88-vdW is close kin to rev-vdW-DF2, so their agreement shows little, and RPBE has no dispersion, so it binds large fragments too weakly. A star marks what is adsorbed. Each fragment is alone in its cell on a clean face, where a film that grows is crowded and rough. Energies are electronic, with no zero-point energy unless they say so. The slab is Rh72, with its lowest 36 atoms held, in a cell of 1.07 nm² by 25 Å, with a dipole correction. Its k-mesh is 2×2 shifted for structures and 3×3 for energies, which are extrapolated from a Gaussian smearing of 0.2 eV. Each energy had a search for lower electronic states. rev-vdW-DF2's also tested for a magnet, and the other methods have spin only where it found one. Free molecules and solids were relaxed in rev-vdW-DF2 too, in cells and meshes of their own, and each method has one cutoff for them and the slab. Atoms count as bonded within 1.22 times the sum of their covalent radii plus 0.1 Å, and hollows of different stacking aren't told apart. Wavenumbers are with the slab held still, so by the reduced mass the stretch of a bond to one of its atoms is too low, by up to about half where that atom is much the lighter.", "search": "The learned potential PET-MAD relaxed 112 starts, which were made by docking it at random sites. It then tried 96 changes to the lowest. Another learned potential relaxed 144 more starts. DFT relaxed 5 of the proposed structures.", "known_errors": ["Against 9 binding energies of H, O and small molecules on Ru, Rh and Ir, derived from measurements, the mean absolute error was 0.33 eV (29% of the mean size) in rev-vdW-DF2, 0.49 (43%) in r²SCAN+rVV10, 0.33 (29%) in optB88-vdW and 0.29 (25%) in RPBE. In rev-vdW-DF2, all of them were too strong. RPBE's error is mostly that of NH₃ and two alkanes, which it binds too weakly or not at all. In rev-vdW-DF2, 7 differences between them of over 0.2 eV (0.61 on average) were 25% off, and 100% had the right sign. So rev-vdW-DF2 missed our pass mark (0.2 eV and 25%, with differences under 50% off and 85% right in sign). Trends between faces are barely tested. No measured case had a halogen, a precursor or a large ligand, or was on Mo or a compound.", "A random 75 early fragments were searched again, about three times as hard and from another seed. In rev-vdW-DF2 that found a state over 0.1 eV lower (3% of a mean formation energy) in 6 of them, by at most 0.8 eV. The larger ones among them had had about 50 to 65 starts on PET-MAD, where later ones have 112."], "first_starts_that_became_something_else_on_PET-MAD": {"cyclo[C(CH3)(O)CCHCHCH]*": 1}, "formation_energy_eV": {"reaction": "6 CH4(g) + H2O(g) → CH3C(O)CHCHCHC* + 10 H2(g)", "rev-vdW-DF2": 4.49, "r²SCAN+rVV10": 5.0, "optB88-vdW": 4.51, "RPBE": 6.94, "range": "2.45 eV, 47% of their mean size (0.51 eV without RPBE)", "signs": "agree"}, "in_rev-vdW-DF2": {"bonded": "C to 3 Rh; C to 1 Rh (×4); O to 1 Rh", "bonds_to_the_slab_Å": {"C1–Rh(s)": [2.0, 2.0, 2.04], "C2–Rh(s)": [2.31], "C4–Rh(s)": [2.26], "C6–Rh(s)": [2.12], "C8–Rh(s)": [2.2], "O13–Rh(s)": [2.04]}, "own_bonds_Å": {"C1–C2": 1.45, "C2–C4": 1.44, "C4–C6": 1.46, "C6–C8": 1.45, "C8–C9": 1.51, "C8–O13": 1.33}, "bader_charge_e": -0.69, "bader_charges_e": {"C1": -0.33, "C2": -0.06, "C4": -0.07, "C6": -0.1, "C8": 0.6, "C9": 0.02, "O13": -1.01}, "work_function_eV": {"clean": 5.15, "with_it": 4.65}, "d_band_centre_of_the_bonded_atoms_when_clean_eV": -1.73, "largest_move_of_a_slab_atom_Å": 0.19, "wavenumbers_cm-1": "70 125 142 164 192 286 307 342 379 389 453 459 478 519 543 642 748 801 833 853 968 980 984 1102 1162 1196 1247 1282 1316 1345 1398 1417 1432 2927 2972 3006 3008 3033 3043", "poses_and_their_eV_above_it_on_the_structures_mesh": [["C to 3 Rh; C to 1 Rh (×4); O to 1 Rh", 0.0], ["C to 4 Rh; C to 1 Rh (×4); O to 2 Rh", 0.02], ["C to 3 Rh; C to 1 Rh (×3); C to 2 Rh; O to 1 Rh", 0.07], ["C to 4 Rh; C to 1 Rh (×3); O to 2 Rh", 0.34], ["C to 3 Rh; C to 1 Rh (×3); O to 1 Rh", 0.4]], "structure_Å": "C1 0.00 0.00 0.28; C2 -0.74 -0.76 1.27; H3 -1.50 -0.18 1.80; C4 -0.49 -2.08 1.79; H5 -1.13 -2.36 2.64; C6 0.70 -2.88 1.58; H7 1.61 -2.37 1.23; C8 0.87 -4.24 2.04; C9 -0.08 -4.91 3.00; H10 -1.10 -4.52 2.93; H11 -0.11 -5.99 2.80; H12 0.29 -4.76 4.03; O13 2.05 -4.84 1.89; Rh(s) -0.67 -0.72 -1.46; Rh(s) -0.32 1.83 -0.58; Rh(s) 1.79 0.10 -0.59; Rh(s) -1.99 -2.34 0.12; Rh(s) 0.01 -4.15 0.02; Rh(s) 2.11 -5.83 0.11"}, "run_times": ["a search for a fragment's poses with the learned potential PET-MAD (85 atoms): 643 s on 16 vCPUs (AMD EPYC).", "relaxations with a learned potential, and not DFT (85 atoms): 29 s on one shared H100.", "rev-vdW-DF2 relaxation of a slab, 6 runs (72 to 85 atoms): 34 to 421 s each on 16 vCPUs (AMD EPYC, Intel Xeon).", "rev-vdW-DF2 single point on a slab, with a search for lower electronic states, 4 runs (72 to 85 atoms): 25 to 754 s each on 16 vCPUs (AMD EPYC).", "r²SCAN+rVV10 single point on a slab, with a search for lower electronic states, 2 runs (72 to 85 atoms): 122 to 180 s each on 16 vCPUs (AMD EPYC).", "optB88-vdW single point on a slab, with a search for lower electronic states, 2 runs (72 to 85 atoms): 38 to 92 s each on 16 vCPUs (AMD EPYC, Intel Xeon).", "RPBE single point on a slab, with a search for lower electronic states, 2 runs (72 to 85 atoms): 29 to 64 s each on 16 vCPUs (AMD EPYC, Intel Xeon).", "rev-vdW-DF2 force constants of an adsorbate by finite differences in the DFT code, 3 runs (85 atoms): 453 to 568 s each on 16 vCPUs (AMD EPYC)."]}